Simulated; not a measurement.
{"formula": "RbNa7Co2O6", "space_group": "C2/m", "property": "lattice thermal conductivity", "of": {"temperature_K": 300}, "method": {"name": "the phonons' Boltzmann equation with three-phonon, four-phonon and isotope scattering but none by spins, and wave-like tunnelling between branches, on forces from r²SCAN+U", "program": "The DFT code, phono3py 4.13 and FourPhonon 1.3, with our own scripts for the force constants", "known_error": "In our test of r²SCAN near 300 K on 7 crystals with such strongly damped phonons, it was typically a factor of 1.4 from the measured value, and mostly too low. None of those was a metal or a magnet, or held hydrogen."}, "notes": ["The conductivity is a mean over directions, for the perfect lattice as it is at 0 K, whether or not that survives to this temperature.", "The force constants were fitted to the forces in 46 randomly displaced supercells, with Born charges found by perturbation theory with PBEsol+U, on the crystal as relaxed in that, with a U of 3.32 eV on Co.", "The strongest bonds set the cubic forces' share, which says little of a loosely held atom.", "The carriers' medians are weighted by the heat that each mode carries, and that of the free path needn't be the product of the other two. These medians follow whichever modes still carry the heat, so more scattering can raise them.", "Branches are counted from the lowest at each wavevector.", "The phonons' mesh has 450 wavevectors, and a listed mode's share of the heat is that of all its equivalent wavevectors together. The modes nearest Γ also stand for the longer waves that the mesh misses, so their shares, and those of the lowest frequencies, depend on the mesh. The four-phonon rates are sampled at random, so the lifetime and share of a mode that is scattered mostly that way can be far off.", "Tunnelling between branches is in the conductivity, and is left out of the shares of the heat and of the medians.", "The heat capacity and the diffusivity too are the vibrations' alone.", "Wavevectors q are in the reciprocal axes of the conventional cell.", "The remaining notes are on the crystal's structure and ground state.", "In our tests on oxides, the gap in r²SCAN with a U missed measured ones by 0.5 eV on average, and was about as often too wide as too narrow.", "r²SCAN+U can choose the wrong magnetic order, or give one to a crystal that really has none."], "caution": "Some of these results are doubtful; see the notes after them.", "structure": {"cell": {"a": 10.708, "b": 4.357, "c": 10.724, "beta": 91.92}, "sites": [["Rb", "2a", 0, 0, 0], ["Na", "2d", 0, 0.5, 0.5], ["Na", "4i", 0.1439, 0, 0.7189], ["Na", "4i", 0.2361, 0, 0.4063], ["Na", "4i", 0.2743, 0, 0.1055], ["Co", "4i", 0.4136, 0, 0.7605], ["O", "4i", 0.3156, 0, 0.8968], ["O", "4i", 0.3236, 0, 0.6045], ["O", "4i", 0.4163, 0, 0.2734]], "relaxed_in": "r²SCAN+U (U = 2.3 eV on Co)", "starting_structure": "a measured one from the Crystallography Open Database"}, "values": {"conductivity_W_per_m_K": 1.4, "conductivity_by_axis_W_per_m_K": {"a": 1.3, "b": 1.6, "c": 1.4}, "isotopically_pure_conductivity_W_per_m_K": 1.4, "conductivity_in_100_nm_grains_W_per_m_K": 1.3, "conductivity_by_axis_within_one_100_nm_grain_W_per_m_K": {"a": 1.2, "b": 1.6, "c": 1.2}, "frequency_below_which_heat_is_carried_in_100_nm_grains_cm-1": {"50%": 100, "90%": 301}, "percent_of_heat_by_the_lowest_three_branches_in_100_nm_grains": 33, "lattice_thermal_diffusivity_mm2_per_s": 0.62, "isochoric_heat_capacity_MJ_per_m3_K": 2.3, "heat_carriers": {"median_free_path_nm": 2.5, "median_speed_km_per_s": 2.0, "median_lifetime_ps": 1.3, "percent_of_heat_capacity_that_carries_half_the_heat": 3.5}, "frequency_below_which_heat_is_carried_cm-1": {"50%": 83, "90%": 287}, "percent_of_heat_by_frequency_cm-1": {"0 to 50": 36, "50 to 100": 19, "100 to 150": 12, "150 to 200": 14, "200 to 250": 6, "250 to 300": 4, "300 to 350": 3, "350 to 400": 3, "over 400": 3}, "percent_of_heat_by_branch": {"1": 18, "2": 12, "3": 10, "4": 5, "5": 4, "6": 3, "7 to 48": 48}, "modes_that_carry_the_most_heat": [{"branch": 1, "at": "q = (0, 0, 1/5)", "equivalent_wavevectors": 2, "frequency_cm-1": 15, "speed_km_per_s": 2.5, "lifetime_ps": 63, "percent_of_heat": 5.1}, {"branch": 3, "at": "q = (0, 0, 1/5)", "equivalent_wavevectors": 2, "frequency_cm-1": 34, "speed_km_per_s": 4.9, "lifetime_ps": 8.0, "percent_of_heat": 2.5}, {"branch": 2, "at": "q = (1/5, 1/9, 0)", "equivalent_wavevectors": 4, "frequency_cm-1": 28, "speed_km_per_s": 2.5, "lifetime_ps": 8.4, "percent_of_heat": 1.5}, {"branch": 2, "at": "q = (1/5, 0, 0)", "equivalent_wavevectors": 2, "frequency_cm-1": 19, "speed_km_per_s": 2.9, "lifetime_ps": 14, "percent_of_heat": 1.4}, {"branch": 1, "at": "q = (1/5, 1/9, 0)", "equivalent_wavevectors": 4, "frequency_cm-1": 25, "speed_km_per_s": 2.2, "lifetime_ps": 10, "percent_of_heat": 1.4}, {"branch": 2, "at": "q = (0, 1/9, 0)", "equivalent_wavevectors": 2, "frequency_cm-1": 21, "speed_km_per_s": 2.4, "lifetime_ps": 12, "percent_of_heat": 1.3}, {"branch": 1, "at": "q = (0, 1/9, 0)", "equivalent_wavevectors": 2, "frequency_cm-1": 18, "speed_km_per_s": 2.0, "lifetime_ps": 16, "percent_of_heat": 1.2}, {"branch": 3, "at": "q = (1/5, 0, 0)", "equivalent_wavevectors": 2, "frequency_cm-1": 31, "speed_km_per_s": 4.4, "lifetime_ps": 4.8, "percent_of_heat": 1.2}], "heat_capacity_weighted_anharmonic_linewidth_percent_of_frequency": 6.7, "cubic_forces_at_classical_thermal_displacements_percent_of_harmonic": 28, "four_phonon_percent_of_heat_carrying_phonons_scattering": 18, "tunnelling_percent_of_conductivity": 35}, "ground_state": {"method": "r²SCAN+U", "program": "dft", "energy_above_hull_meV_per_atom": 0, "magnetic_order": "antiferromagnetic"}, "notes_on_the_results": {"notes": ["The forces are those of the antiferromagnetic state that was calculated, at 0 K. Its spins or orbitals then have less symmetry than the crystal, so the fit averages the force constants over their domains, and misses the harmonic forces by 0.8%. Heat that the spins carry is left out, and so is their scattering of phonons. That scattering would lower the lattice's part, above all where the spins are disordered. In our test at 300 K, MnF₂, MnO and MnTe, and NiO and Fe₂O₃ with a U, came out at 0.7 to 1.4 times their measured conductivities, but Cr₂O₃ at 3.4 times.", "The conductivity would be 17% higher without four-phonon scattering, and 1% lower in the relaxation-time approximation.", "Our own correction for the longest sound waves, which phono3py's mesh samples poorly, gives 6% of the conductivity.", "The grains' walls are taken to scatter every phonon. The conductivity in grains includes 0.51 W/(m K) of tunnelling, which was calculated again with the walls' scattering added to the modes' widths. The values by axis within one grain include tunnelling.", "Tunnelling isn't calculated again for the mean values without four-phonon scattering and with one isotope of each element, but is held at 0.51 W/(m K).", "By the fitted force constants, the lowest optical mode at Γ is 45 cm⁻¹, with 74% of its kinetic energy on Rb and 10% on Na; and the lowest mode of the waves that double the cell, at q = (0, 0, 1/2), is 34 cm⁻¹, moving the atoms mostly along b, with 59% of its kinetic energy on Rb, 17% on Co, 13% on Na and 10% on O. Under 40 cm⁻¹ the fit can be off by tens of cm⁻¹, and can hide a weak instability. A mode can be low because its atoms are heavy, so these shares needn't show which atom is held most loosely.", "At 300 K its phonons are strongly damped. Heat then also shifts their frequencies, which is left out, and can change the value by a third or more.", "A separate calculation of its harmonic spectrum, by frozen waves, found no imaginary mode at its own wavevectors."]}, "run_times": {"this_property": ["Drawing of randomly displaced supercells: 2 s on 4 vCPUs (AMD EPYC).", "r²SCAN+U single point, 50 runs (spin-polarised): from 73 s (96 atoms, 6 k-points) to 7.7 min (160 atoms, 2×2×2 k-mesh) on 16 vCPUs (AMD EPYC), summing to 2.3 h.", "PBEsol+U single point, 3 runs (32 atoms, spin-polarised): from 11 s (24 k-points) to 41 s (105 k-points) on 16 vCPUs (AMD EPYC), summing to 64 s.", "PBEsol+U search for the lowest filling of the orbitals (32 atoms, 8 k-points, spin-polarised, light settings): 84 s on 4 vCPUs (AMD EPYC).", "PBEsol+U relaxation (32 atoms, 24 k-points, spin-polarised, 7 steps): 28 s on 16 vCPUs (AMD EPYC).", "PBEsol+U single point with band energies, 2 runs (32 atoms, 105 k-points, spin-polarised): 53 s (bands at 23 k-points) and 95 s (bands at 117 k-points) on 16 vCPUs (AMD EPYC).", "PBEsol+U DFPT permittivity and Born charges with their ground state (32 atoms, 60 k-points, 240-point k-mesh for the field's response in a reduced basis, spin-polarised): 16 min on 32 vCPUs (Intel Xeon).", "phono3py and FourPhonon, phonon Boltzmann transport with three-phonon scattering and randomly sampled four-phonon processes, after a fit of force constants to given forces (16 atoms, 450 three-phonon q-points): 5.3 min on 16 vCPUs (AMD EPYC).", "Together these used 48 vCPU-hours."]}}